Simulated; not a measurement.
{"formula": "VCrRu", "space_group": "P3m1", "property": "magnetic ground state among collinear orders", "method": {"name": "r²SCAN", "program": "dft", "known_error": "On metals of V to Ni other than oxides and halides in our tests, it told rightly whether a magnet has a net moment or is an antiferromagnet in 82 of 96, made strong magnets' net moments 14% too large on average, and gave moments to 13 of 22 that have no magnetic order. Its competing phases and elements may have used any of our builds. Put on one zero, their energies agreed within 0.13 meV per atom in nine of ten, but about one magnetic run in fifty ended in another state."}, "notes": ["The moments are spins alone, and a site's is that within a sphere whose radius is about 0.4 of its atom's shortest bond.", "A label such as V1 counts that element's sites, in the structure's order.", "The polarisation is averaged over about 0.1 eV.", "Moments that are too large can reverse the polarisation's sign, as they do in iron.", "r²SCAN puts the magnetic metals Cr, Fe and Co too low in energy beside many of their compounds, so one that has been made can seem unstable, most of all where that element is among its competing phases.", "In our tests r²SCAN made most magnetic metals' net moments too large, a few by over half. A weak moment can be several times too large, and even a large one may not be real.", "r²SCAN's large moments on Cr made several metals' volumes over 5% too large in our tests."], "caution": "Some of these results are doubtful; see the notes after them.", "values": {"magnetic_order": "ferrimagnetic", "kind_of_order_is_decided_in_this_method": true, "net_moment_μB_per_formula_unit": 1.0, "magnetisation_T": 0.29, "site_moments_μB": {"V1": 0.87, "V2": 0.96, "Cr1": -2.08, "Cr2": 2.56, "Ru1": -0.2, "Ru2": -0.33}, "spin_polarisation_at_fermi_level_percent": 76, "list_of_orders": [{"order": "the ground state's order (spins opposed in all of the Cr1–Cr2 pairs at 2.56 Å and none of the Cr2–V2 pairs at 4.32 Å)", "energy_meV_per_magnetic_atom": 0}, {"order": "spins opposed in all of the Cr1–Cr2 pairs at 2.56 Å and all of the Cr2–V2 pairs at 4.32 Å", "energy_meV_per_magnetic_atom": 39}, {"order": "spins opposed in 2/3 of the Cr1–Cr2 pairs at 2.56 Å and 2/3 of the Cr2–V2 pairs at 4.32 Å (0.2 μB on V and 1.1 to 2.4 μB on Cr)", "energy_meV_per_magnetic_atom": 91}]}, "structure": {"cell": {"a": 4.2, "c": 5.203}, "sites": [["V", "1a", 0, 0, 0], ["V", "1b", "1/3", "2/3", 0.3514], ["Cr", "1a", 0, 0, 0.5089], ["Cr", "1c", "2/3", "1/3", 0.6647], ["Ru", "1b", "1/3", "2/3", 0.8567], ["Ru", "1c", "2/3", "1/3", 0.1757]], "relaxed_in": "r²SCAN", "starting_structure": "a calculated one from the Alexandria database"}, "ground_state": {"method": "r²SCAN", "program": "dft", "energy_above_hull_meV_per_atom": 64}, "notes_on_the_results": {"notes": ["By their coarse meshes of k-points, the list's energies can be several meV off.", "Spins are opposed in all of the Cr1–V1 pairs at 2.56 Å and in all of the Cr1–Cr2 pairs at 2.56 Å.", "This is the lowest state found from 22 collinear starts. The list's distances and energies, per V or Cr atom, are from rougher runs with fewer k-points, on the structure relaxed from parallel spins. Some spins of a parallel start turned over by themselves, so there is no relaxed parallel state to compare with. The list leaves out further states, from +98 up."]}}